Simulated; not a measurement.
{"formula": "LiAgF6", "space_group": "R-3", "property": "relaxed structure and formation energy", "method": {"name": "r²SCAN", "program": "dft", "known_error": "On oxides and halides in our tests, it missed measured formation enthalpies by 0.07 eV per atom and volumes by 1% on average. Its competing phases and elements may have used any of our builds. Put on one zero, their energies agreed within 0.13 meV per atom in nine of ten, but about one magnetic run in fifty ended in another state."}, "notes": ["A learned potential took the relaxation's first steps, and DFT finished it. No distortion of lower symmetry was looked for, except any that an order of spins or orbitals brings, so the crystal may be unstable against one.", "The hull is built from a list of measured and predicted phases of these elements, in the same method. Most of those were relaxed by a learned potential and then loosely by DFT, which in a few left the potential's cell as it was.", "In our tests the cohesive energies of 22 transition metals missed by 0.4 eV per atom on average, and a compound carries its elements' errors in proportion.", "The formation energy is relative to bcc Li, fcc Ag and F₂ molecules.", "In our tests on oxides and fluorides of Cu or Ag that is beyond divalent, the gap in r²SCAN was typically 45 to 65% narrower than HSE06's, which may itself be too wide."], "structure": {"cell": {"a": 4.937, "c": 13.52}, "sites": [["Li", "3a", 0, 0, 0], ["Ag", "3b", 0, 0, 0.5], ["F", "18f", 0.0121, 0.318, 0.5814]], "relaxed_in": "r²SCAN", "before_relaxation": {"source": "a calculated one from the Alexandria database", "space_group": "R-3", "cell": {"a": 5.073, "c": 13.743}, "sites": [["Li", "3a", 0, 0, 0], ["Ag", "3b", 0, 0, 0.5], ["F", "18f", 0.0129, 0.318, 0.5821]]}}, "values": {"formation_energy_eV_per_atom": -1.441, "energy_above_hull_meV_per_atom": 0, "cohesive_energy_eV_per_atom": 2.66, "band_gap_eV": 1.8, "gap_is_direct": false, "least_direct_gap_eV": 1.84, "density_g_per_cm3": 3.99, "volume_Å3_per_atom": 11.89, "magnetic_order": "none", "dimensions_of_bonding": 3, "is_polar": false, "nearest_neighbours_Å": {"Ag–F": 1.89, "Li–F": 2.02}, "neighbours": {"Li": "6 F at 2.02 Å [LiF₆ octahedron]", "Ag": "6 F at 1.89 Å [AgF₆ octahedron]", "F": "1 Ag at 1.89 Å and 1 Li at 2.02 Å"}, "shortest_distances_of_other_pairs_Å": {"Li–Ag": 3.63}, "lowest_mixture_of_other_formulas": [{"formula": "LiAgF4", "space_group": "C2/c", "share_of_atoms": 0.75, "formation_energy_eV_per_atom": -1.888, "structure_is_from": "the Materials Project"}, {"formula": "F2", "space_group": "C2/c", "share_of_atoms": 0.25, "formation_energy_eV_per_atom": -0.048, "structure_is_from": "the Materials Project"}], "energy_above_that_mixture_meV_per_atom": -13}, "notes_on_the_results": {"notes": ["Through its 6 F, Li shares corners with 6 Ag. Through its 6 F, Ag shares corners with 6 Li.", "Learned potentials relaxed some other structures of this formula and put them higher, and DFT didn't calculate them. The nearest is in space group Ia-3, and is estimated to lie about 80 meV per atom higher.", "The relaxed crystal is itself among the listed phases, one built by analogy with a form of LiAuF₆.", "No moments survive from a start with parallel spins.", "The band gap is indirect, from the zone-boundary point k = (0, 0.5, 1) to a point near k = (0.39, −0.15, 0.88). The least direct gap lies at a point near k = (0.45, −0.28, 0.93). Here k is in the reciprocal axes of the conventional cell."]}, "run_times": {"relaxation_and_ground_state": ["The learned potential PET-MAD, first guess at the structure, which DFT may not use (8 atoms): 11 s on 4 vCPUs (AMD EPYC).", "r²SCAN single point, 2 runs (8 atoms): 5 s (98 k-points, spin-polarised) and 13 s (432 k-points) on 4 vCPUs (Intel Xeon).", "r²SCAN relaxation (8 atoms, 98 k-points, 6 steps): 9 s on 4 vCPUs (Intel Xeon).", "r²SCAN single point with band energies, 3 runs (8 atoms, 100 k-points): from 5 s (bands at 19 k-points) to 9 s (bands at 95 k-points) on 4 vCPUs (Intel Xeon), summing to 21 s.", "Together these used 3.9 vCPU-minutes."]}}